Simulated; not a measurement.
{"material": "amorphous Y₀.₉Si₀.₁O₁.₃₃N₀.₁₅ on GaN", "family": "amorphous insulators on GaN and silicon carbide", "design": {"channel": "GaN", "host": "Y", "guest": "Si", "share": 0.1, "nitrogen": 0.1}, "what": "one cell of amorphous Y₀.₉Si₀.₁O₁.₃₃N₀.₁₅", "formula": "Y36N6O53Si4", "method": "Quenched from the melt with the learned potential PET-MAD, which also gave the vibrations, and relaxed with its cell in r²SCAN (our DFT code). The gap with vibrations is from one snapshot, so its difference from the gap at rest is noisy. A gap is at Γ. It passes over one filled level for every 20 anions, and up to as many empty ones that are spread over fewer than ten atoms. The optical permittivity is from r²SCAN in VASP.", "check_against_measurements": {"summary": "Barriers for holes were compared with 18 photoemission values from three groups, mostly of simple oxides on GaN. A change of insulator within one group's values was 0.63 eV off, against 1.03 eV for predicting no change, but among the metal oxides alone it was hardly better than predicting no change. Barriers for electrons failed the same check (1.6 eV off, no better than no change), and oxynitrides, the interface's own dipole and the other properties are unchecked.", "properties": {"barrier for holes": {"bar": "missed, with an error in a change of 0.63 eV, where 0.5 was allowed and predicting no change gives 1.03", "least_change_taken_as_resolved": "0.65 eV"}}, "failed": {"barrier for electrons": "an error in a change of 1.63 eV, against a bar of 0.50 and 1.60 for predicting no change"}}, "known_limit": "Against 12 measured cases on GaN and SiC, ten of this method's conduction edges were within about 0.8 eV, as often high as low. MgO's was about 3 eV too low, and that of an oxide of Al and Ti 1.5 eV too high. So a change in the barrier for electrons between insulators was no better than predicting none.", "caveats": ["By our own rule, a cell is partly crystallised if its cations' strongest Bragg peak is over half a perfect crystal's. Glassy ones have 0.15 to 0.4 of it, and some lie between.", "The hybrid's gaps of these glasses can miss those of real films by about 2 eV either way. Silica's is 9.9 eV against a measured 8.9 (Afanas'ev and Stesmans, 2000), and MgO's barriers on GaN are 2.3 eV for holes and 0.1 for electrons, against a measured 1.2 and 2.8 (Supardan and colleagues, 2019)."], "quench_ps": 14.1, "partly_crystallised": false, "density_g_cm3": 4.831, "optical_permittivity_zz": 3.907, "gap_ev": {"r2scan": 3.246, "hse06": 4.067, "dielectric_dependent_pbe0": 4.836, "dielectric_dependent_pbe0_with_vibrations": 4.589}, "cations": {"Si": {"anions_around": 4.0, "median_bond_angstrom": 1.665}, "Y": {"anions_around": 6.083, "median_bond_angstrom": 2.297}}, "largest_force_left_ev_angstrom": 0.044, "structure_from_learned_potential": {"lattice_angstrom": [[11.352, 0.0, 0.0], [0.0, 11.352, 0.0], [0.0, 0.0, 11.352]], "sites_fractional": [["O", 0.6102, 0.8539, 0.8836], ["Y", 0.691, 0.0039, 0.4311], ["Y", 0.9251, 0.3027, 0.9777], ["Y", 0.6998, 0.372, 0.4712], ["O", 0.7777, 0.5278, 0.3731], ["O", 0.8447, 0.3559, 0.6179], ["O", 0.9475, 0.556, 0.6082], ["Y", 0.0024, 0.7504, 0.7706], ["Y", 0.9654, 0.996, 0.9779], ["Y", 0.1498, 0.4782, 0.8813], ["O", 0.8881, 0.741, 0.4205], ["O", 0.4843, 0.9766, 0.4108], ["Y", 0.4596, 0.1693, 0.4451], ["Y", 0.4695, 0.3103, 0.2043], ["O", 0.8943, 0.9965, 0.7838], ["O", 0.341, 0.16, 0.1269], ["O", 0.2927, 0.8564, 0.2387], ["O", 0.8426, 0.0284, 0.3062], ["Y", 0.9924, 0.5972, 0.0978], ["N", 0.0453, 0.7528, 0.2136], ["Y", 0.6793, 0.5239, 0.2011], ["Si", 0.9765, 0.4139, 0.6078], ["O", 0.6475, 0.0721, 0.8], ["O", 0.6732, 0.5434, 0.6069], ["N", 0.3582, 0.4559, 0.6314], ["Y", 0.8141, 0.5127, 0.7689], ["O", 0.1445, 0.0054, 0.0675], ["Y", 0.4568, 0.8382, 0.5466], ["O", 0.8122, 0.7229, 0.7949], ["Y", 0.7067, 0.7183, 0.9843], ["N", 0.0558, 0.1263, 0.6117], ["O", 0.7697, 0.3704, 0.1066], ["Y", 0.1661, 0.7886, 0.3662], ["O", 0.6762, 0.8349, 0.3227], ["O", 0.4305, 0.7175, 0.7081], ["O", 0.2647, 0.812, 0.5386], ["O", 0.1796, 0.5975, 0.0335], ["Y", 0.4235, 0.8603, 0.8552], ["O", 0.8091, 0.6549, 0.1351], ["O", 0.039, 0.8185, 0.937], ["N", 0.2806, 0.277, 0.7974], ["Y", 0.258, 0.6352, 0.6216], ["Y", 0.7287, 0.8924, 0.7353], ["O", 0.3248, 0.1512, 0.5803], ["Y", 0.7602, 0.2006, 0.2125], ["O", 0.0479, 0.3741, 0.4905], ["Si", 0.965, 0.0177, 0.6556], ["O", 0.3614, 0.4964, 0.8701], ["O", 0.952, 0.506, 0.9189], ["Si", 0.3724, 0.3885, 0.7699], ["O", 0.4811, 0.6873, 0.4147], ["N", 0.563, 0.1905, 0.0457], ["Y", 0.4624, 0.1432, 0.7345], ["O", 0.1913, 0.5995, 0.4368], ["O", 0.6533, 0.8512, 0.5699], ["O", 0.04, 0.8936, 0.6452], ["O", 0.0918, 0.1935, 0.2691], ["O", 0.3342, 0.2972, 0.3564], ["O", 0.8276, 0.2619, 0.3803], ["Y", 0.7086, 0.6889, 0.4637], ["O", 0.8003, 0.8888, 0.047], ["O", 0.3909, 0.0608, 0.9218], ["O", 0.0567, 0.3849, 0.7219], ["O", 0.6539, 0.5503, 0.878], ["O", 0.0297, 0.1596, 0.9034], ["Y", 0.6272, 0.3544, 0.9525], ["Y", 0.1665, 0.3661, 0.2263], ["Y", 0.1941, 0.2862, 0.6126], ["Y", 0.3852, 0.5071, 0.3974], ["O", 0.3544, 0.7623, 0.9942], ["Y", 0.9762, 0.5683, 0.3986], ["Y", 0.2102, 0.9915, 0.5847], ["O", 0.7859, 0.3237, 0.8431], ["Y", 0.7637, 0.189, 0.6964], ["O", 0.5319, 0.4463, 0.0868], ["Y", 0.8609, 0.8319, 0.2415], ["O", 0.3935, 0.963, 0.6924], ["Y", 0.2146, 0.0497, 0.2391], ["Y", 0.1818, 0.8019, 0.0686], ["O", 0.0162, 0.4746, 0.2374], ["Y", 0.2065, 0.1758, 0.9534], ["N", 0.6082, 0.1957, 0.5747], ["O", 0.559, 0.6815, 0.1258], ["O", 0.5566, 0.4292, 0.3425], ["O", 0.5121, 0.3463, 0.7855], ["O", 0.5044, 0.9712, 0.1023], ["O", 0.8313, 0.1329, 0.041], ["Y", 0.4958, 0.8269, 0.2425], ["O", 0.8405, 0.0319, 0.5748], ["O", 0.1311, 0.3378, 0.0333], ["O", 0.1468, 0.6342, 0.7655], ["Y", 0.9769, 0.1445, 0.4137], ["Y", 0.6737, 0.0254, 0.9892], ["Si", 0.4495, 0.0954, 0.052], ["O", 0.594, 0.1809, 0.3036], ["Y", 0.3882, 0.5792, 0.0523], ["O", 0.136, 0.985, 0.4035], ["O", 0.3317, 0.4817, 0.2138], ["Y", 0.5306, 0.5583, 0.7262]]}, "structure_after_r2scan": {"lattice_angstrom": [[11.316, 0.056, -0.325], [0.056, 11.245, 0.022], [-0.325, 0.022, 11.477]], "sites_fractional": [["O", 0.6035, 0.8539, 0.8827], ["Y", 0.6906, 0.9989, 0.4288], ["Y", 0.9256, 0.3047, 0.9892], ["Y", 0.6988, 0.3631, 0.468], ["O", 0.7839, 0.5284, 0.3807], ["O", 0.8418, 0.357, 0.6231], ["O", 0.9345, 0.5653, 0.6134], ["Y", 0.0002, 0.7498, 0.7645], ["Y", 0.9637, 0.9965, 0.9766], ["Y", 0.1477, 0.4837, 0.8841], ["O", 0.924, 0.7359, 0.4135], ["O", 0.4872, 0.973, 0.41], ["Y", 0.4576, 0.167, 0.4473], ["Y", 0.4703, 0.3114, 0.2058], ["O", 0.8915, 0.0014, 0.7744], ["O", 0.3429, 0.1556, 0.1266], ["O", 0.2904, 0.8602, 0.2397], ["O", 0.8349, 0.0261, 0.302], ["Y", 0.9955, 0.6079, 0.0939], ["N", 0.0439, 0.7729, 0.1938], ["Y", 0.6817, 0.5274, 0.2077], ["Si", 0.969, 0.422, 0.6152], ["O", 0.6494, 0.0764, 0.805], ["O", 0.6717, 0.5454, 0.6066], ["N", 0.3487, 0.4527, 0.6396], ["Y", 0.8098, 0.514, 0.7747], ["O", 0.1455, 0.012, 0.0649], ["Y", 0.4582, 0.8304, 0.5423], ["O", 0.8096, 0.7244, 0.7954], ["Y", 0.6998, 0.7152, 0.986], ["N", 0.0566, 0.1261, 0.6119], ["O", 0.7712, 0.3712, 0.1112], ["Y", 0.1569, 0.788, 0.3598], ["O", 0.6854, 0.8201, 0.3357], ["O", 0.4295, 0.7104, 0.7026], ["O", 0.2617, 0.8095, 0.5345], ["O", 0.1806, 0.6041, 0.0338], ["Y", 0.4172, 0.8531, 0.8473], ["O", 0.8104, 0.6534, 0.1374], ["O", 0.0477, 0.8291, 0.9229], ["N", 0.2838, 0.267, 0.7975], ["Y", 0.2517, 0.6324, 0.6185], ["Y", 0.7219, 0.8938, 0.742], ["O", 0.3212, 0.1528, 0.5735], ["Y", 0.7546, 0.1979, 0.2109], ["O", 0.04, 0.3845, 0.5014], ["Si", 0.9639, 0.0185, 0.651], ["O", 0.3553, 0.4906, 0.8781], ["O", 0.9523, 0.5113, 0.921], ["Si", 0.3676, 0.3859, 0.7776], ["O", 0.4559, 0.6914, 0.4039], ["N", 0.5647, 0.19, 0.0545], ["Y", 0.4629, 0.1443, 0.7336], ["O", 0.1881, 0.5937, 0.4287], ["O", 0.6585, 0.8465, 0.5727], ["O", 0.0385, 0.8928, 0.6432], ["O", 0.0857, 0.1956, 0.2654], ["O", 0.3339, 0.292, 0.3453], ["O", 0.83, 0.2638, 0.3761], ["Y", 0.7512, 0.6878, 0.4836], ["O", 0.8013, 0.8847, 0.0409], ["O", 0.3959, 0.0526, 0.9263], ["O", 0.0555, 0.3912, 0.7273], ["O", 0.6509, 0.5504, 0.8773], ["O", 0.0218, 0.1637, 0.9046], ["Y", 0.6281, 0.3547, 0.9592], ["Y", 0.1718, 0.3622, 0.2181], ["Y", 0.1887, 0.285, 0.6185], ["Y", 0.3823, 0.5112, 0.3907], ["O", 0.3582, 0.7658, 0.9942], ["Y", 0.9858, 0.5495, 0.3928], ["Y", 0.2097, 0.989, 0.5818], ["O", 0.7845, 0.3271, 0.8491], ["Y", 0.7677, 0.1903, 0.7054], ["O", 0.5343, 0.4468, 0.0893], ["Y", 0.86, 0.8302, 0.2379], ["O", 0.3986, 0.9614, 0.6868], ["Y", 0.2142, 0.0522, 0.2401], ["Y", 0.1876, 0.8103, 0.0645], ["O", 0.0222, 0.4757, 0.2271], ["Y", 0.2053, 0.1725, 0.9505], ["N", 0.6065, 0.2011, 0.5809], ["O", 0.5624, 0.6818, 0.1288], ["O", 0.5564, 0.4349, 0.3423], ["O", 0.51, 0.3463, 0.7922], ["O", 0.514, 0.9705, 0.1156], ["O", 0.8301, 0.1331, 0.0431], ["Y", 0.4939, 0.8221, 0.2483], ["O", 0.8415, 0.0357, 0.5636], ["O", 0.1375, 0.3367, 0.0293], ["O", 0.1497, 0.6379, 0.7633], ["Y", 0.9759, 0.1373, 0.4082], ["Y", 0.6706, 0.0239, 0.9906], ["Si", 0.4523, 0.0915, 0.0582], ["O", 0.5963, 0.1864, 0.3153], ["Y", 0.3893, 0.5807, 0.0525], ["O", 0.1327, 0.9869, 0.3995], ["O", 0.3335, 0.4821, 0.2091], ["Y", 0.5296, 0.5473, 0.7173]]}, "run_times": ["r²SCAN and HSE06 on the channel's crystal in our DFT code (4 atoms): 11 s on 16 vCPUs (Intel Xeon).", "melt, quench and vibrations of the glass with PET-MAD, 6 runs (99 atoms): 2,158 to 2,741 s each on 4 vCPUs (AMD EPYC).", "r²SCAN relaxation of the glass in our DFT code, 6 runs (99 atoms): 175 to 504 s each on 16 vCPUs (AMD EPYC, Intel Xeon).", "levels of the glass in our DFT code, once with HSE06 and twice with dielectric-dependent PBE0, 6 runs (99 atoms): 181 to 263 s each on 16 vCPUs (AMD EPYC).", "melt and quench of the insulator on the channel with PET-MAD, 10 runs (283 atoms): 1,406 to 5,101 s each on 16 vCPUs (AMD EPYC).", "r²SCAN relaxation of the stack in our DFT code, 10 runs (373 atoms): 335 to 812 s each on 16 vCPUs (AMD EPYC, Intel Xeon)."]}